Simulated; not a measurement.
{"material": "amorphous Hf₆₀Al₁₅Zr₁₃Y₁₂ oxide", "family": "amorphous high-κ oxides", "design": {"base": "Hf", "second": "Zr", "second_percent": 13, "third": "Y", "third_percent": 12, "fourth": "Al", "fourth_percent": 15, "nitrogen": 0}, "nominal_atomic_percent": {"Al": 5.24, "Hf": 20.94, "O": 65.1, "Y": 4.19, "Zr": 4.54}, "method": "One cell of this glass, which learned potentials quenched from the melt and DFT then relaxed. One cell's values scatter about the glass's. Springs kept the hot anions from pairing. So fast a quench leaves more disorder than a real glass has, and the composition may really crystallise or unmix. VASP then calculated the cells in r²SCAN+rVV10 at one k-point, without spin. A cell counts as relaxed if no force is over 0.15 eV/Å. A learned potential proposes how the ions follow a strain or a field, and directions in which it slides are pinned. That can leave one cell's modulus a fifth too high. The moduli are Voigt's averages, an upper bound. Neighbours are counted within 1.32 times the cation's usual distance to its three nearest anions, and their means are over the cations. The mean bond length averages each kind of bond's median. The formation energy is from the elements' crystals and molecules, whose runs had their own cutoff and k-meshes, with no correction. The electrons' responses are plain r²SCAN's. The spectrum is of independent electrons on a finer mesh, with the empty bands raised by HSE06's shift. Tauc's line is fitted where α is 30,000 to 200,000 per cm, and no gap is given where it ends well below the cells' lowest transitions. The index is at 633 nm, from ε∞ in a finite field, with that spectrum's dispersion.", "check_against_measurements": {"summary": "Against measurements on dense films and bulk glasses of oxides and oxynitrides, this method's mean error, and its root-mean-square error in a change, were: density 1% low and 5% (45 cases); Young's modulus 18% low and 21% (29 cases); index 1% high and 3% (34 cases); dielectric constant κ 3% low and 37% (76 cases); Tauc gap 13% low and 23% (31 cases, and 1 with no value). Over amorphous materials of all sorts, they were 1% high and 2% for 50 bond lengths, and 1% high and 13% for 53 coordination numbers. No formation energy or thermal conductivity was compared.", "properties": {"density": {"bar": "met", "least_change_taken_as_resolved": "12%"}, "Young's modulus": {"bar": "missed, with an error in a change of 21% (23% among films), against a bar of 11% and 64% for predicting no change", "least_change_taken_as_resolved": "26%"}, "refractive index": {"bar": "missed, with an error in a change of 4.1% among films, against a bar of 3.5% and 19% for predicting no change", "least_change_taken_as_resolved": "7%"}, "dielectric constant κ": {"bar": "missed, with an error in a change of 37% (45% among films), against a bar of 15% and 90% for predicting no change", "least_change_taken_as_resolved": "57%"}, "Tauc gap": {"bar": "missed, with an error in a change of 23%, against a bar of 9% and 39% for predicting no change", "least_change_taken_as_resolved": "26%"}, "mean bond length": {"bar": "missed, with an error in a change of 2.7% among films, against a bar of 2% and 22% for predicting no change", "least_change_taken_as_resolved": "4%"}, "mean coordination number": {"bar": "missed, with an error in a change of 13% (15% among films), against a bar of 10% and 69% for predicting no change", "least_change_taken_as_resolved": "17%"}}}, "atoms_in_the_cell": {"Al": 5, "Hf": 21, "O": 65, "Y": 5, "Zr": 4}, "density_g_per_cm3": 7.646, "youngs_modulus_gpa": 139.965, "mean_coordination": 6.171, "mean_bond_length_angstrom": 2.112, "formation_energy_ev_per_atom": -3.669, "bulk_modulus_gpa": 148.266, "shear_modulus_gpa": 52.122, "failures": [], "structure_from_the_learned_potential": {"cubic_cell_side_angstrom": 10.779, "positions_angstrom": {"Al": [[7.729, 1.926, 6.325], [5.554, 2.441, 4.836], [7.888, 8.005, 4.496], [6.019, 10.003, 6.192], [4.141, 4.871, 8.305]], "Hf": [[1.478, 1.555, 1.464], [4.354, 2.244, 1.08], [10.415, 7.242, 6.469], [9.371, 9.807, 1.603], [9.221, 7.123, 9.599], [10.148, 3.62, 7.199], [9.761, 10.52, 6.618], [1.191, 7.411, 1.551], [3.93, 4.622, 3.462], [7.676, 1.311, 0.165], [6.762, 0.065, 3.129], [5.977, 8.488, 0.56], [0.008, 9.999, 9.622], [7.679, 4.919, 4.704], [4.059, 5.965, 0.488], [2.103, 2.483, 4.948], [2.86, 6.654, 5.54], [9.554, 1.976, 3.449], [10.225, 4.383, 0.325], [5.06, 1.673, 8.279], [7.132, 9.785, 8.828]], "O": [[0.224, 0.243, 2.404], [9.742, 8.609, 0.042], [6.245, 9.312, 4.636], [9.351, 1.77, 7.068], [7.24, 7.819, 9.616], [3.341, 0.648, 8.79], [5.468, 9.498, 2.179], [3.412, 0.4, 1.255], [4.784, 4.234, 1.51], [10.008, 0.461, 4.763], [10.676, 3.698, 9.155], [0.352, 3.027, 4.186], [9.071, 8.665, 5.702], [0.84, 7.092, 4.697], [9.586, 0.453, 10.674], [1.198, 2.853, 6.775], [4.598, 0.098, 6.769], [6.153, 1.412, 1.595], [6.009, 2.349, 6.589], [9.075, 9.799, 8.448], [3.186, 8.679, 5.578], [1.547, 6.475, 7.182], [2.309, 8.702, 2.707], [2.123, 4.849, 4.501], [5.971, 6.507, 1.013], [7.482, 9.93, 0.376], [1.406, 0.473, 10.46], [2.81, 2.556, 2.771], [6.909, 6.683, 5.386], [0.132, 5.585, 1.95], [8.958, 6.472, 4.085], [0.655, 9.24, 6.284], [5.993, 4.026, 4.003], [7.59, 1.742, 4.491], [0.399, 6.225, 10.327], [4.249, 5.986, 6.966], [8.143, 3.807, 6.329], [2.27, 0.438, 4.991], [10.343, 5.19, 5.992], [2.567, 2.781, 0.132], [4.249, 6.391, 4.134], [5.434, 2.598, 10.188], [10.513, 8.361, 2.472], [2.74, 5.969, 1.887], [8.972, 3.967, 3.46], [8.082, 9.143, 3.035], [1.506, 8.667, 10.669], [2.76, 8.865, 8.472], [5.25, 9.85, 9.911], [0.72, 0.267, 7.923], [3.949, 3.199, 5.049], [3.961, 7.945, 0.158], [6.964, 1.027, 9.034], [6.152, 8.762, 7.417], [8.654, 5.621, 10.772], [10.697, 2.803, 1.53], [8.802, 6.492, 7.722], [5.136, 0.895, 4.047], [3.743, 3.189, 8.101], [8.411, 3.146, 0.201], [10.776, 8.016, 8.464], [8.455, 0.849, 2.165], [5.663, 5.243, 9.166], [3.041, 5.541, 9.552], [7.503, 0.089, 6.649]], "Y": [[1.787, 2.245, 8.93], [3.94, 9.714, 3.716], [6.486, 6.667, 7.526], [0.709, 9.46, 4.09], [6.744, 4.546, 0.149]], "Zr": [[1.787, 7.135, 9.032], [0.002, 5.198, 3.92], [3.234, 9.943, 10.351], [2.56, 10.166, 6.936]]}}, "structure_relaxed_by_dft": {"cubic_cell_side_angstrom": 10.758, "positions_angstrom": {"Al": [[7.713, 1.932, 6.319], [5.548, 2.441, 4.83], [7.845, 7.982, 4.479], [6.017, 9.971, 6.175], [4.106, 4.857, 8.301]], "Hf": [[1.488, 1.54, 1.463], [4.346, 2.234, 1.091], [10.383, 7.238, 6.462], [9.359, 9.79, 1.598], [9.21, 7.104, 9.595], [10.109, 3.638, 7.198], [9.731, 10.511, 6.588], [1.185, 7.384, 1.537], [3.926, 4.621, 3.437], [7.639, 1.312, 0.156], [6.758, 0.078, 3.141], [5.987, 8.476, 0.572], [0.01, 9.987, 9.592], [7.661, 4.916, 4.696], [4.087, 5.948, 0.445], [2.101, 2.509, 4.957], [2.841, 6.639, 5.523], [9.541, 1.982, 3.413], [10.206, 4.366, 0.336], [5.056, 1.654, 8.274], [7.131, 9.764, 8.806]], "O": [[0.226, 0.241, 2.399], [9.745, 8.599, 0.038], [6.244, 9.273, 4.623], [9.341, 1.779, 7.052], [7.236, 7.796, 9.608], [3.334, 0.652, 8.783], [5.462, 9.499, 2.166], [3.402, 0.396, 1.276], [4.78, 4.225, 1.508], [9.965, 0.453, 4.729], [10.645, 3.692, 9.153], [0.355, 3.017, 4.166], [9.04, 8.639, 5.682], [0.827, 7.078, 4.676], [9.564, 0.464, 10.632], [1.188, 2.893, 6.77], [4.61, 0.078, 6.78], [6.143, 1.398, 1.61], [5.993, 2.342, 6.587], [9.071, 9.76, 8.413], [3.142, 8.668, 5.55], [1.522, 6.449, 7.153], [2.307, 8.674, 2.684], [2.114, 4.838, 4.493], [5.979, 6.504, 1.045], [7.478, 9.921, 0.345], [1.406, 0.464, 10.444], [2.817, 2.565, 2.769], [6.886, 6.66, 5.403], [0.138, 5.567, 1.947], [8.899, 6.464, 4.033], [0.63, 9.216, 6.277], [5.983, 4.02, 3.976], [7.567, 1.758, 4.483], [0.393, 6.21, 10.308], [4.229, 5.973, 6.964], [8.104, 3.807, 6.335], [2.255, 0.463, 5.007], [10.282, 5.186, 5.956], [2.571, 2.769, 0.13], [4.238, 6.394, 4.123], [5.474, 2.563, 10.192], [10.493, 8.344, 2.463], [2.752, 5.964, 1.844], [8.951, 3.965, 3.441], [8.049, 9.116, 3.004], [1.521, 8.634, 10.642], [2.758, 8.853, 8.45], [5.255, 9.852, 9.887], [0.722, 0.275, 7.896], [3.951, 3.214, 5.047], [3.993, 7.923, 0.114], [6.979, 1.026, 8.983], [6.167, 8.725, 7.393], [8.64, 5.613, 0.024], [10.679, 2.786, 1.539], [8.799, 6.441, 7.726], [5.123, 0.886, 4.067], [3.741, 3.171, 8.098], [8.408, 3.135, 0.237], [10.756, 7.995, 8.45], [8.438, 0.845, 2.149], [5.585, 5.254, 9.234], [2.994, 5.519, 9.526], [7.501, 0.089, 6.61]], "Y": [[1.773, 2.247, 8.907], [3.934, 9.692, 3.689], [6.469, 6.632, 7.54], [0.712, 9.429, 4.081], [6.748, 4.536, 0.209]], "Zr": [[1.78, 7.119, 9.006], [10.75, 5.182, 3.91], [3.24, 9.918, 10.322], [2.548, 10.157, 6.917]]}}, "run_times": ["melt and quench on the learned potential PET-MAD-S 1.6 (with VASP's single points, to correct its pressure), 6 runs (98 to 103 atoms): 4,875 to 6,745 s each on 4 vCPUs (AMD EPYC).", "r²SCAN+rVV10 relaxation in VASP, 6 runs (98 to 103 atoms): 291 to 931 s each on 16 vCPUs (AMD EPYC).", "r²SCAN response to a field in VASP, 4 runs (98 to 103 atoms): 769 to 2,167 s each on 16 vCPUs (AMD EPYC, Intel Xeon).", "r²SCAN+rVV10 force constants in VASP, 4 runs (98 to 103 atoms): 452 to 632 s each on 16 vCPUs (AMD EPYC).", "r²SCAN+rVV10 elastic constants in VASP, 6 runs (98 to 103 atoms): 741 to 1,212 s each on 16 vCPUs (AMD EPYC, Intel Xeon).", "HSE06 levels in VASP, 4 runs (98 to 103 atoms): 154 to 320 s each on 16 vCPUs (AMD EPYC, Intel Xeon).", "r²SCAN optical spectrum in VASP, 4 runs (98 to 103 atoms): 518 to 823 s each on 16 vCPUs (AMD EPYC, Intel Xeon)."]}